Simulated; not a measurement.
{"formula": "KMgF3", "space_group": "Pm-3m", "property": "relaxed structure and ground state", "method": {"name": "AM05", "program": "VASP 6.6.1", "in_general": "The crystal is relaxed with density functional theory in VASP, a plane-wave PAW code, using AM05, a GGA functional, with spin. DFT starts from a learned potential's guess (PET-MAD or PET-OMat) where that lies near the starting structure, and from the starting structure too where the guess goes far. A few collinear magnetic orders are tried wherever a moment survives, and the relaxation keeps the starting symmetry unless such an order lowers it. All this is at 0 K, for perfectly ordered crystals, without zero-point energy, spin–orbit coupling, a Hubbard U or long-range dispersion forces. VASP gives the energies, forces and stresses, and our own optimiser moves the atoms and the cell, with the stress corrected for the finite cutoff."}, "values": {"volume_Å3_per_atom": 12.98, "density_g_per_cm3": 3.08, "band_gap_eV": 7.14, "least_direct_gap_eV": 7.46, "magnetic_order": "none"}, "structure": {"cell": {"a": 4.019}, "sites": [["K", "1a", 0, 0, 0], ["Mg", "1b", 0.5, 0.5, 0.5], ["F", "3c", 0, 0.5, 0.5]], "relaxed_in": "AM05", "starting_structure": "a measured one from the Crystallography Open Database", "before_relaxation": {"space_group": "Pm-3m", "cell": {"a": 3.99}, "sites": [["K", "1a", 0, 0, 0], ["Mg", "1b", 0.5, 0.5, 0.5], ["F", "3c", 0, 0.5, 0.5]]}}, "measured": ["Measured at an unlisted temperature: a = 3.990 Å (Chakhmouradian et al., Physics and Chemistry of Minerals, 2001; COD 9006966). The relaxed volume is 2.2% larger."], "notes_on_the_results": {"notes": ["Relaxed KMgF₃: space group Pm-3m, 5 atoms in the primitive cell, 12.98 Å³ per atom, 3.08 g/cm³", "Neighbours: K has 12 F at 2.84 Å [KF₁₂ cuboctahedron]. Mg has 6 F at 2.01 Å [MgF₆ octahedron]. F has 2 Mg at 2.01 Å (180° apart) and 4 K at 2.84 Å. The shortest K–Mg distance is 3.48 Å.", "Elemental F couldn't be calculated in AM05, so there is no formation energy.", "Magnetism: no moments survive from a start with parallel spins.", "Band gap (AM05): 7.14 eV, indirect, from R to Γ. The least direct gap is 7.46 eV, at Γ."]}, "run_times": {"this_calculation": ["VASP, AM05 single point, 2 runs (5 atoms): 9 s (500 k-points) and 14 s (5×5×5 k-mesh, spin-polarised, light settings) on 16 vCPUs.", "The learned potential PET-OMat, finite-difference Hessian to precondition DFT's relaxation (5 atoms): 7 s on 4 vCPUs (Intel Xeon).", "VASP, AM05 relaxation (5 atoms, 5×5×5 k-mesh, 3 steps): 23 s on 16 vCPUs (Intel Xeon).", "VASP, AM05 single point with band energies (5 atoms, 128 k-points, bands at 49 k-points): 20 s on 16 vCPUs (AMD EPYC).", "Together these used 18 vCPU-minutes."]}}